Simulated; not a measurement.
{"formula": "MoO3", "space_group": "Pnma", "property": "a dopant's or impurity's charge states, levels and formation energy", "of": {"defect": "interstitial Zn"}, "series": ["Guests between the atoms in MoO3 (Pnma)", "Zn between the atoms in different crystals"], "results": {"r²SCAN+rVV10": {"method": {"name": "r²SCAN+rVV10 supercell at one k-point, searched from several starting structures in PBEsol, corrected for its size, and set against HSE06's band edges, with the energies of the states that are stable or nearly so from a larger supercell of 256 atoms", "program": "VASP 6.6.1 for the supercells and the alignment of the band edges, and our DFT code for the host's permittivities, gap in HSE06 and competing phases, with our own scripts for the search, the relaxations and the size correction", "known_error": "As it's run here, against 10 measured levels of interstitials (all in Si or Ge), this method was 0.08 eV off on average, or 7% of the gap (18% at worst), where guessing mid-gap is 27% off. Any that it didn't find in the gap (2) count as at its edge. That passed our mark. The tests of the method as it's run here weren't blind: the calculation, and our rules for which values count, were refined after results on those cases had been seen, though nothing was fitted to them. Formation energies were checked only for 8 interstitial 3d metals in Si, and were 0.43 eV (16%) from measured ones on average, and mostly too low.", "formation_energies": "They are VASP's, all lowered by 0.18 eV, which is our DFT code's difference from it on single points at a charge of +2, each with its own elements. That is because VASP's PAW files here are lighter."}, "values": {"host_band_gap_in_HSE06_eV": 3.25, "stable_charges": null, "transition_levels": [{"charges": "+2/+1", "above_valence_band_eV": null, "below_conduction_band_eV": null}, {"charges": "+1/0", "above_valence_band_eV": null, "below_conduction_band_eV": null}], "formation_energy_with_fermi_level_at_valence_band_top_eV": {"+2": -3.35, "+1": null, "0": 2.02}, "formation_energy_with_fermi_level_in_mid_gap_eV": null, "growth_for_these_energies": {"favours_the_defect": "most", "chemical_potentials_from_elements_at_0_K_eV": {"Zn": -2.32}, "in_equilibrium_with": ["solid ZnMoO₄ from the Materials Project", "solid Mo₈O₂₃ from the Materials Project"]}, "unpaired_electrons": {"+2": 0, "+1": 1, "0": 0}}, "bader_charges": {"method": "Bader's partition of r²SCAN+rVV10's density in our DFT code, on VASP's structures and spins, in units of e. They are usually much smaller than formal charges.", "by_the_cell's_charge": {"+2": {"guest": 1.43, "nearest_neighbours": [{"element": "O", "count": 5, "mean_charge": -0.92, "in_the_perfect_crystal": -0.78}]}, "0": {"guest": 1.33, "nearest_neighbours": [{"element": "O", "count": 5, "mean_charge": -1.16, "in_the_perfect_crystal": -1.02}]}}}, "second_code": {"method": "Our DFT code repeated the stable states in r²SCAN+rVV10 as single points on VASP's structures and spins, with its own PAW files and its own energies of the elements. It then searched each for a lower electronic state, with the spin free and the atoms held. The structures, the band edges, any change in a larger supercell and any hydrogen-like estimate are taken from the first calculation, so those aren't checked. For a localised carrier only the closed shell at its structure was repeated, since its energy is taken from that.", "search_by_charge": {"+2": "It found no state more than 0.05 eV lower.", "0": "It found no state more than 0.05 eV lower."}}}, "HSE06": {"method": {"name": "HSE06 supercell at one k-point, with the atoms relaxed from where r²SCAN+rVV10 left them after a search in PBEsol, and also from where the other hybrid did, and corrected for its size, with r²SCAN+rVV10's changes of energy in a larger supercell of 256 atoms", "program": "Our DFT code, after the semilocal runs in VASP 6.6.1, with our own scripts for the search, the relaxations and the size correction", "known_error": "As it's run here, against 9 measured levels of interstitials (all in Si or Ge), this method was 0.13 eV off on average, or 12% of the gap (28% at worst), where guessing mid-gap is 26% off. Any that it didn't find in the gap (2) count as at its edge. That missed our pass mark, since it lacked over a fifth of the levels. It gave no value for 1 more. The tests of the method as it's run here weren't blind: the calculation, and our rules for which values count, were refined after results on those cases had been seen, though nothing was fitted to them."}, "values": {"host_band_gap_eV": 3.52, "stable_charges": [2, 1, 0], "transition_levels": [{"charges": "+2/+1", "above_valence_band_eV": 2.72, "below_conduction_band_eV": 0.8}, {"charges": "+1/0", "above_valence_band_eV": 3.39, "below_conduction_band_eV": 0.13}], "capture_of_a_carrier": {"charge_before": 1, "captures": "hole", "zero_phonon_line_eV": 2.72, "relaxation_energy_eV": 0.8, "mean_phonon_energy_meV": 80, "huang_rhys_factor": 10.0, "classical_barrier_to_nonradiative_capture_eV": 1.14, "emission_peak_if_radiative_eV": 1.92, "emission_width_at_300_K_eV": 0.63}}, "second_code": {"method": "For a random sample, VASP repeated this study in HSE06 with its own PAW files, from the same structures of r²SCAN's, which it relaxed. It shares the host's gap, the step from the supercell's k-point to the valence-band top, the permittivity and r²SCAN's changes in a larger supercell. It tried only the spins that r²SCAN had, and made no search for a lower state.", "levels_above_valence_band": {"(+2/+1)": {"dft_eV": 2.72, "VASP_eV": 2.74, "difference_as_percent_of_the_gap": 0.5}, "(+1/0)": {"dft_eV": 3.39, "VASP_eV": 3.4, "difference_as_percent_of_the_gap": 0.4}}, "formation_energy_from_the_elements_in_mid_gap": {"dft_eV": -2.24, "VASP_eV": -2.11, "difference_as_percent": 5.8}}}, "DD-RSH-CAM": {"method": {"name": "DD-RSH-CAM supercell at one k-point, with the atoms relaxed from where r²SCAN+rVV10 left them after a search in PBEsol, and also from where the other hybrid did, and corrected for its size, with r²SCAN+rVV10's changes of energy in a larger supercell of 256 atoms", "program": "Our DFT code, after the semilocal runs in VASP 6.6.1, with our own scripts for the search, the relaxations and the size correction", "known_error": "As it's run here, against 9 measured levels of interstitials (all in Si or Ge), this method was 0.23 eV off on average, or 20% of the gap (54% at worst), and mostly too high, where guessing mid-gap is 26% off. Any that it didn't find in the gap (2) count as at its edge. That missed our pass mark, since it lacked over a fifth of the levels. It gave no value for 1 more. The tests of the method as it's run here weren't blind: the calculation, and our rules for which values count, were refined after results on those cases had been seen, though nothing was fitted to them."}, "values": {"host_band_gap_eV": 4.65, "stable_charges": [2, 1, 0], "transition_levels": [{"charges": "+2/+1", "above_valence_band_eV": 3.35, "below_conduction_band_eV": 1.3}, {"charges": "+1/0", "above_valence_band_eV": 4.33, "below_conduction_band_eV": 0.32}], "capture_of_a_carrier": {"charge_before": 1, "captures": "hole", "zero_phonon_line_eV": 3.35, "relaxation_energy_eV": 1.01, "mean_phonon_energy_meV": 86, "huang_rhys_factor": 11.8, "classical_barrier_to_nonradiative_capture_eV": 1.36, "emission_peak_if_radiative_eV": 2.34, "emission_width_at_300_K_eV": 0.72}}, "second_code": {"method": "For a random sample, VASP repeated this study in DD-RSH-CAM with its own PAW files, from the same structures of r²SCAN's, which it relaxed. It shares the host's gap, the step from the supercell's k-point to the valence-band top, the permittivity and r²SCAN's changes in a larger supercell. It tried only the spins that r²SCAN had, and made no search for a lower state."}}}, "agreement": "The functionals HSE06 and DD-RSH-CAM agree that this defect can turn positive (a donor level), and that it is stable at a charge of +2, +1 and 0. A level counts here however deep it is, and needn't dope the crystal. The defect has no settled list of charges in r²SCAN+rVV10. Of the levels that can be compared, (+2/+1) differs most: HSE06 and DD-RSH-CAM put it 77% and 72% of the way up their gaps, and differ by 5% of the gap. Levels that aren't settled in r²SCAN+rVV10 are left out of this comparison, and may differ more. These results aren't independent: the hybrids start from r²SCAN+rVV10's structures and spins, or from each other's, and try no other charge, and r²SCAN+rVV10 takes HSE06's band edges.", "formation_energy_from_the_elements_in_mid_gap": {"about": "The guest comes from its element at 0 K, and any atom that it replaces returns to its own, so no compound limits their chemical potentials. The Fermi level is in the middle of HSE06's gap, and each method has its own lowest charge there. The elements have r²SCAN's structures and magnetic orders in each method, but for weak moments and moves worth under 0.05 eV, and any change that r²SCAN found in a larger supercell is added in each. Unless it's noted otherwise, the r²SCAN and rev-vdW-DF2 values are VASP's, shifted by our DFT code's difference from it on single points in r²SCAN. The HSE06 value comes from the same code and supercells as its levels, with no dispersion forces. The rev-vdW-DF2 value comes from single points in VASP on r²SCAN's structures and spins, at each charge within 0.5 eV of the lowest in r²SCAN. HSE06's and rev-vdW-DF2's formation energies haven't been checked against measurements.", "r²SCAN+rVV10": {"no_value": "It isn't settled in this method."}, "HSE06": {"program": "our DFT code", "charge": 2, "energy_eV": -2.24, "by_charge_with_fermi_level_at_valence_band_top_eV": {"+2": -5.76, "+1": -3.04, "0": 0.35}}, "rev-vdW-DF2": {"no_value": "It isn't settled in this method."}}, "explaining_quantities": {"about": "These are for the first supercell, and the charges that came out stable, except those whose energy is only an estimate. Each functional relaxes from the last one's structure, and stops once it's predicted to gain under 8 meV more (16 in r²SCAN, after its first step), so distances may be a few hundredths of an Å off its own minimum, or still the last one's. One k-point can split bonds that should be equal, by as much as 6% for a soft centre in a narrow gap, and so a splitting of that size doesn't show a real distortion. A guest's move off its site may be false too. Orbitals are Kohn–Sham ones at the supercell's one k-point, which misses the band edges, and count from that functional's own valence-band top with no correction for the cell's charge, so they aren't transition levels. The nearest atoms needn't all be bonded.", "host_band_edges_on_r²SCAN+rVV10's_structure_with_the_mean_potentials_aligned": {"r²SCAN+rVV10": {"valence_band_top_eV": 0.0, "conduction_band_bottom_eV": 2.3}, "HSE06": {"valence_band_top_eV": -0.65, "conduction_band_bottom_eV": 2.59}}, "host_static_permittivity_in_r²SCAN_principal_values": [6.6, 11.2, 29.5], "r²SCAN+rVV10": {"moments_and_shares": "within VASP's atomic spheres", "by_charge": {"+2": {"is_settled": false, "nearest_atoms_Å": {"O": [1.9, 1.9, 1.99, 2.05, 2.12]}, "largest_move_of_a_host_atom_Å": 0.28, "the_cell's_moment_μB": 0, "highest_filled_orbital": {"eV": -0.08, "percent_on_the_guest": 0}, "lowest_empty_orbital": {"eV": 2.24, "percent_on_the_guest": 0}}, "+1": {"is_settled": false, "nearest_atoms_Å": {"O": [1.93, 1.93, 1.97, 2.0, 2.08]}, "largest_move_of_a_host_atom_Å": 0.36, "percent_of_the_trapped_carrier_on_the_guest": 0}, "0": {"is_settled": false, "nearest_atoms_Å": {"O": [1.91, 1.92, 2.0, 2.03, 2.05]}, "largest_move_of_a_host_atom_Å": 0.34, "the_cell's_moment_μB": 0, "highest_filled_orbital": {"eV": 1.72, "percent_on_the_guest": 0}, "lowest_empty_orbital": {"eV": 2.29, "percent_on_the_guest": 0}}}}, "HSE06": {"moments_and_shares": "Hirshfeld's and Voronoi's, in our DFT code", "by_charge": {"+2": {"nearest_atoms_Å": {"O": [1.91, 1.91, 1.98, 2.05, 2.13]}, "largest_move_of_a_host_atom_Å": 0.26, "the_cell's_moment_μB": 0, "highest_filled_orbital": {"eV": -0.09, "percent_on_the_guest": 0}, "lowest_empty_orbital": {"eV": 3.43, "percent_on_the_guest": 0}}, "+1": {"nearest_atoms_Å": {"O": [1.93, 1.93, 1.96, 2.0, 2.09]}, "largest_move_of_a_host_atom_Å": 0.38, "the_cell's_moment_μB": 1, "moment_on_the_guest_μB": 0.0, "highest_filled_orbital": {"eV": 2.14, "percent_on_the_guest": 0}, "lowest_empty_orbital": {"eV": 3.49, "percent_on_the_guest": 0}}, "0": {"nearest_atoms_Å": {"O": [1.9, 1.91, 2.01, 2.01, 2.04]}, "largest_move_of_a_host_atom_Å": 0.35, "the_cell's_moment_μB": 0, "highest_filled_orbital": {"eV": 2.39, "percent_on_the_guest": 0}, "lowest_empty_orbital": {"eV": 3.5, "percent_on_the_guest": 0}}}}, "DD-RSH-CAM": {"moments_and_shares": "Hirshfeld's and Voronoi's, in our DFT code", "by_charge": {"+2": {"nearest_atoms_Å": {"O": [1.91, 1.91, 1.97, 2.06, 2.13]}, "largest_move_of_a_host_atom_Å": 0.26, "the_cell's_moment_μB": 0, "highest_filled_orbital": {"eV": -0.1, "percent_on_the_guest": 0}, "lowest_empty_orbital": {"eV": 4.56, "percent_on_the_guest": 0}}, "+1": {"nearest_atoms_Å": {"O": [1.93, 1.93, 1.97, 1.98, 2.08]}, "largest_move_of_a_host_atom_Å": 0.39, "the_cell's_moment_μB": 1, "moment_on_the_guest_μB": 0.0, "highest_filled_orbital": {"eV": 2.11, "percent_on_the_guest": 0}, "lowest_empty_orbital": {"eV": 4.61, "percent_on_the_guest": 0}}, "0": {"nearest_atoms_Å": {"O": [1.9, 1.9, 1.98, 2.01, 2.04]}, "largest_move_of_a_host_atom_Å": 0.37, "the_cell's_moment_μB": 0, "highest_filled_orbital": {"eV": 2.22, "percent_on_the_guest": 0}, "lowest_empty_orbital": {"eV": 4.67, "percent_on_the_guest": 0}}}}}, "structure": {"host": {"relaxed_in": "r²SCAN+rVV10", "relaxed_by": "our DFT code", "cell": {"a": 13.764, "b": 3.678, "c": 3.904}, "sites": [["Mo", "4c", 0.1049, 0.25, 0.0773], ["O", "4c", 0.0888, 0.25, 0.5205], ["O", "4c", 0.2256, 0.25, 0.034], ["O", "4c", 0.4338, 0.25, 0.4997]], "starting_structure": "a measured one from the Crystallography Open Database"}, "defect_in_r²SCAN+rVV10": {"supercell_vectors_Å": [[0.0, 7.357, -7.807], [0.0, -7.357, -7.807], [-13.764, 0.0, 0.0]], "the_16_nearest_atoms_from_the_guest_by_charge_Å": {"+2, not settled": [["O", -0.74, -1.74, -0.06], ["O", -0.74, 1.74, -0.06], ["O", 0.3, 0.0, 1.96], ["O", 2.04, 0.0, -0.17], ["O", 0.25, 0.0, -2.11], ["Mo", 1.95, 0.0, -1.96], ["O", -2.89, 0.0, -0.12], ["Mo", 2.01, 0.0, 2.22], ["Mo", -2.46, -1.88, 0.17], ["Mo", -2.46, 1.88, 0.17], ["O", 2.4, 1.82, 1.82], ["O", 2.4, -1.82, 1.83], ["O", -2.56, -1.85, 1.88], ["O", -2.56, 1.85, 1.88], ["O", 2.39, 1.85, -2.14], ["O", 2.39, -1.85, -2.15]], "+1, not settled": [["O", -0.84, -1.74, 0.01], ["O", -0.84, 1.74, 0.01], ["O", 1.96, 0.0, -0.16], ["O", 0.2, 0.0, 1.99], ["O", 0.09, 0.0, -2.08], ["Mo", 1.81, 0.0, -2.05], ["Mo", 1.91, 0.0, 2.24], ["O", -3.0, 0.0, -0.06], ["Mo", -2.54, -1.87, 0.24], ["Mo", -2.53, 1.88, 0.24], ["O", 2.33, -1.81, 1.89], ["O", 2.33, 1.82, 1.88], ["O", 2.3, -1.87, -2.06], ["O", 2.3, 1.88, -2.05], ["O", -2.64, -1.83, -1.95], ["O", -2.64, 1.84, -1.95]], "0, not settled": [["O", 0.56, 1.83, 0.02], ["O", 0.56, -1.83, 0.02], ["O", -2.0, 0.0, -0.02], ["O", 0.2, 0.0, -2.02], ["O", 0.21, 0.0, 2.04], ["Mo", 0.81, -1.92, 1.99], ["Mo", 0.81, 1.91, 1.99], ["Mo", -2.31, 0.0, -1.8], ["Mo", 0.76, 1.9, -2.19], ["Mo", 0.76, -1.9, -2.2], ["O", 3.03, 0.0, -0.09], ["O", -1.68, 1.82, 1.95], ["O", -1.68, -1.82, 1.96], ["Mo", -2.22, 0.0, 2.28], ["O", -1.71, 1.82, -1.98], ["O", -1.71, -1.82, -1.99]]}}}, "notes": {"on all the methods": ["Charges from +2 to −2 were calculated, in a supercell of 128 atoms whose images lie 10.7 Å apart. There, at one mean-value k-point, away from Γ, VASP relaxed 53 defect structures with PBEsol, and then, with r²SCAN+rVV10, the best at each charge that the defect held. A relaxation stops, often at its first step in the second functional, once it is predicted to gain under 4 meV more in the first or 8 meV in the second (16 after its first step), and that gain is counted. One that runs out of steps may have up to 50 meV left. The size correction (after Kumagai and Oba) uses a static permittivity of 7 to 29 by axis. Of the structures in PBEsol, 24 began from random places, at charges of +2 and 0, and five of these came to no usable end. Where PBEsol left other forms near the best there, the lowest few were relaxed in r²SCAN+rVV10 too. Last, three in PBEsol began from the best structure of a nearby charge. That stage found no clearly lower state that is counted. Since the first supercell's size can decide between close structures, one more of them, at a charge of 0, was relaxed in r²SCAN+rVV10 in a larger one too. No clearly lower state came of that.", "Only its likeliest places and some random ones were calculated, so a lower one may have been missed.", "A guest that takes a host atom's site, and leaves that atom between the others, can count as this defect too, but the search often misses such forms. The values aren't compared with those of the two as separate defects, which may cost less.", "Only the nearest neighbours are listed, so longer bonds may be left out.", "Every value leaves out spin–orbit coupling, which in r²SCAN+rVV10 hardly changes the host's gap.", "The host was relaxed with its symmetry kept. On a coarser k-mesh that both codes took, VASP's gap with the supercell's PAW files differs from our DFT code's in HSE06 by −0.014 eV (−0.4%), and in DD-RSH-CAM by −0.025 eV (−0.6%).", "DD-RSH-CAM's share of exact exchange comes from the electronic permittivity in r²SCAN, and wasn't made self-consistent. Fitted to the screening in the random-phase approximation on r²SCAN's bands, its inverse range is 1.38 Å⁻¹.", "The search can still miss a lower structure. In 91 settled defects of a random sample, twelve further random starting structures at each charge that they held lowered the least energy at some Fermi level by over 0.1 eV in 11, in r²SCAN's first supercell. The median of those falls was 0.4 eV (17% of the gap), and the largest 1.9 eV. Counting unstable charges too, 27 of 424 states fell by over 0.1 eV. This record's values include no such further random structures.", "To scale any error here, 0.1 eV is 3.1% of this crystal's gap in HSE06. The tests and other runs of ours that the methods' notes cite mostly used earlier builds of the programs."], "on r²SCAN+rVV10": ["Aligned by the mean electrostatic potential, HSE06's valence-band top lies 0.66 eV below r²SCAN+rVV10's, and its conduction-band bottom 0.29 eV above r²SCAN+rVV10's, whose gap is 2.30 eV with the supercell's settings. Unless it is said below, a deep level stays put while those edges move, so its depth changes by that edge's shift.", "With r²SCAN+rVV10, VASP also relaxed the states that are stable or nearly so in a larger supercell, of 256 atoms whose images lie 15.6 Å apart, and corrected them likewise. That changed their energies by +0.11 eV at +2, +0.09 eV at +1 with the electron trapped and +0.17 eV at 0. The results include those changes, while the structures and the relaxation that follows a capture are the first cell's. Any other charge takes the change of the nearest one that was repeated without a trapped carrier. Counting from the valence-band top, the first cell alone gave (+2/+1) at 2.33 eV; (+1/0) unsettled at 2.99 eV. Not all of that is settled. A still larger cell might move the formation energy by up to as much again, either way.", "The charges' crossing (+2/0) lies 2.69 eV above the valence-band top.", "At a charge of +2, it has 5 O at 1.90 to 2.12 Å. At a charge of 0, it has 5 O at 1.91 to 2.05 Å. At a charge of +1 the defect has the localised electron. 40% of its orbital is on one Mo, with 22% in all on two more Mo nearby. The first Mo's 6 bonds to O, of 1.66 to 2.39 Å, change by between −0.10 and +0.12 Å.", "From its element at 0 K, whatever else that would form, it costs 2.32 eV less.", "The following capture's numbers are only for information, and aren't settled, since the energy of one of its two charges isn't. At a charge of +1 the defect can capture a hole from the valence-band top, which frees 2.31 eV. The atoms then move, by 2.5 amu^½ Å in mass-weighted distance, and give 0.61 eV to phonons, so the emission peaks at 1.70 eV. Of that relaxation, 0.21 eV is the correction for the cell's size, mostly for the ions' polarisation beyond it. The motion and its forces are only those within the cell. By the forces that set off that motion, the phonons' mean energy is 66 meV, and so the Huang–Rhys factor is 9.3. That makes the band 0.47 eV wide at half its height in the cold, and 0.51 eV at 300 K. The two states' parabolas cross 1.2 eV up, which is the classical barrier to capture without light. Any error in HSE06's gap passes into these energies.", "At a charge of +1 the electron is loosely trapped. In our tests such ones came out up to 1.1 eV deeper than in HSE06, so that charge's energy and levels aren't settled. That charge may be the lowest in mid-gap, so the energy there isn't settled.", "These numbers aren't settled, and are only for information. The charges that came out stable are +2, +1 and 0. With the Fermi level at the valence-band top, the formation energy came out at −1.04 eV at a charge of +1. A localised carrier's energy is from an orbital of the distorted cell without it, and moves with its band edge from r²SCAN to HSE06. Counted from the valence-band top, the runs put the level (+2/+1) at 2.31 eV and the level (+1/0) at 3.07 eV. In mid-gap the formation energy came out at −0.10 eV.", "O₂ is taken as no richer than at 1000 K and 1 bar, and all else is at 0 K. With the Fermi level less than 1.67 eV above the valence-band top its energy is below zero, so it would form until it had pushed the Fermi level back.", "In such a compound of Mo, HSE06's gap may be too wide as well as too narrow, and the levels' depths err with it. The edges' error also passes into the formation energies of charged states, and of those with a shallow or localised carrier.", "The chemical potentials rest on energies at 0 K in r²SCAN+rVV10, by our DFT code, of the elements, the host and any competing phases, each relaxed within its symmetry and searched for lower magnetic states in small cells. Those phases were picked from lists of known and predicted crystals by earlier calculations and learned potentials' estimates, so one may have been missed. Unmeasured cells that seem to be only the host with a little of the guest weren't counted.", "By these energies, which may misrank them, this crystal lies at least 24 meV per atom above another form of its formula. Competing phases that are at least four fifths that formula were raised by as much for that part of their atoms, or that difference would count many times over.", "Between the charges +2 and 0 this Zn's Bader charge changes by only 0.10 e, so the carriers that make that difference probably lie mostly on the host's atoms."], "on HSE06": ["Our DFT code then relaxed the perfect cell and five of the defect's structures in HSE06, on the same lattice but without dispersion forces. The perfect cell's atoms moved by up to 0.05 Å, which gained 0.64 eV, and the defect's structures were given the same moves beforehand. The valence-band top and the gap of 3.52 eV are HSE06's by our DFT code for the crystal's own cell, whose atoms were relaxed likewise, but on a k-mesh and with its symmetry kept. That widened the gap by 0.27 eV.", "At each structure's end our DFT code searched for a lower electronic state, with the net spin free. The atoms were held in that search, so it can miss a state that is lower only once they have moved. For the states that count it found none more than 0.03 eV lower.", "At a charge of 0 the defect was also relaxed from the structure and spin that it has in DD-RSH-CAM, which gave no clearly lower state that it holds tightly.", "With r²SCAN+rVV10, VASP also relaxed the states that are stable or nearly so in a larger supercell, of 256 atoms whose images lie 15.6 Å apart, and corrected them likewise. That changed their energies by +0.11 eV at +2, +0.09 eV at +1 and +0.17 eV at 0. HSE06 wasn't run in that cell, and its energies at those charges are given the same changes. Any other charge takes the change of the nearest one that was repeated without a trapped carrier. Where its own electron is spread and not trapped, that state takes the change of the one without it.", "As the Fermi level rises through the gap, the defect's charge goes from +2 to +1, then 0. (+2/+1) lies 2.72 eV above the valence-band top and 0.80 eV below the conduction-band bottom. (+1/0) lies 3.39 eV above the valence-band top and 0.13 eV below the conduction-band bottom. No negative state was found to be stable in the gap.", "Counting from the valence-band top, the study from r²SCAN+rVV10's energies, in HSE06's gap of 3.25 eV on r²SCAN's structure, has (+2/+1) at 2.31 eV; (+1/0) unsettled at 3.07 eV. That study's energy at a charge of +1 isn't plain r²SCAN's, whose self-interaction tends to spread a carrier. The trapped electron's energy is taken from its orbital, as calculated in the same structure without that carrier. Not all of that study's levels are settled.", "At a charge of +2, it has 5 O at 1.91 to 2.13 Å. At a charge of +1, with one unpaired electron and 53% of the atoms' spin on one Mo, it has 5 O at 1.93 to 2.09 Å. At a charge of 0, it has 5 O at 1.90 to 2.04 Å.", "The defect's own relaxation in HSE06 gained 0.02 eV at +2, 0.06 eV at +1 and 0.04 eV at 0. With self-interaction taken out, the study in r²SCAN traps an electron 0.94 eV from the conduction-band bottom, at a charge of +1. Methods can differ by half an eV or more on such a carrier, even on one structure.", "At a charge of +1 the defect can capture a hole from the valence-band top, which frees 2.72 eV. The atoms then move, by 2.8 amu^½ Å in mass-weighted distance, and give 0.80 eV to phonons, so the emission peaks at 1.92 eV. Of that relaxation, 0.15 eV is the correction for the cell's size, mostly for the ions' polarisation beyond it. The motion and its forces are only those within the cell. By the forces that set off that motion, the phonons' mean energy is 80 meV, and so the Huang–Rhys factor is 10.0. That makes the band 0.60 eV wide at half its height in the cold, and 0.63 eV at 300 K. The two states' parabolas cross 1.1 eV up, which is the classical barrier to capture without light. Any error in HSE06's gap passes into these energies. Stiff modes rule the phonons' mean energy, so the Huang–Rhys factor is a lower bound. This hybrid's light, as it's calculated here, wasn't checked against measurement.", "In such a compound of Mo, HSE06's gap may be too wide as well as too narrow, and the levels' depths err with it."], "on DD-RSH-CAM": ["Our DFT code then relaxed the perfect cell and five of the defect's structures in DD-RSH-CAM, on the same lattice but without dispersion forces. The perfect cell's atoms moved by up to 0.10 Å, which gained 2.71 eV, and the defect's structures were given the same moves beforehand. The valence-band top and the gap of 4.65 eV are DD-RSH-CAM's by our DFT code for the crystal's own cell, whose atoms were relaxed likewise, but on a k-mesh and with its symmetry kept. That widened the gap by 0.53 eV. DD-RSH-CAM's share of exact exchange falls from 100% at short range to 20% at long range, which is the inverse of the crystal's electronic permittivity, and is half way between at 0.3 Å. Where a band edge is made of d levels whose shell isn't full, DD-RSH-CAM's gap can be far too wide: by 1 to 3 eV in the monoxides from MnO to NiO (Liu et al., 2020, J. Phys.: Condens. Matter 32, 015502). In our tests it is 0.7 eV too wide in TiO₂, whose shell is empty, and in LiCoO₂, whose cobalt has no moment, it is 6.5 eV where HSE06 gives 4.2.", "At each structure's end our DFT code searched for a lower electronic state, with the net spin free. The atoms were held in that search, so it can miss a state that is lower only once they have moved. At a charge of 0 the state that counts is that search's, with opposed moments and no net spin, and lies 0.27 eV below the state with no net spin from which the search began, which is part of its gain on relaxing.", "At a charge of 0 the defect was also relaxed from the structure and spin that it has in HSE06, which gave no clearly lower state that it holds tightly.", "With r²SCAN+rVV10, VASP also relaxed the states that are stable or nearly so in a larger supercell, of 256 atoms whose images lie 15.6 Å apart, and corrected them likewise. That changed their energies by +0.11 eV at +2, +0.09 eV at +1 and +0.17 eV at 0. DD-RSH-CAM wasn't run in that cell, and its energies at those charges are given the same changes. Any other charge takes the change of the nearest one that was repeated without a trapped carrier. Where its own electron is spread and not trapped, that state takes the change of the one without it.", "As the Fermi level rises through the gap, the defect's charge goes from +2 to +1, then 0. (+2/+1) lies 3.35 eV above the valence-band top and 1.30 eV below the conduction-band bottom. (+1/0) lies 4.33 eV above the valence-band top and 0.32 eV below the conduction-band bottom. No negative state was found to be stable in the gap.", "Counting from the valence-band top, the study from r²SCAN+rVV10's energies, in HSE06's gap of 3.2 eV, has (+2/+1) at 2.31 eV; (+1/0) unsettled at 3.07 eV. That puts (+2/+1) 0.94 eV below HSE06's conduction-band bottom. That study's energy at a charge of +1 isn't plain r²SCAN's, whose self-interaction tends to spread a carrier. The trapped electron's energy is taken from its orbital, as calculated in the same structure without that carrier. Not all of that study's levels are settled.", "At a charge of +2, it has 5 O at 1.91 to 2.13 Å. At a charge of +1, with one unpaired electron and 62% of the atoms' spin on one Mo, it has 5 O at 1.93 to 2.08 Å. At a charge of 0, it has 5 O at 1.90 to 2.04 Å.", "The defect's own relaxation in DD-RSH-CAM gained 0.06 eV at +2, 0.19 eV at +1 and 0.45 eV at 0. With self-interaction taken out, the study in r²SCAN traps an electron 0.94 eV from the conduction-band bottom, at a charge of +1. Methods can differ by half an eV or more on such a carrier, even on one structure.", "At a charge of +1 the defect can capture a hole from the valence-band top, which frees 3.35 eV. The atoms then move, by 3.0 amu^½ Å in mass-weighted distance, and give 1.01 eV to phonons, so the emission peaks at 2.34 eV. Of that relaxation, 0.15 eV is the correction for the cell's size, mostly for the ions' polarisation beyond it. The motion and its forces are only those within the cell. By the forces that set off that motion, the phonons' mean energy is 86 meV, and so the Huang–Rhys factor is 12. That makes the band 0.69 eV wide at half its height in the cold, and 0.72 eV at 300 K. The two states' parabolas cross 1.4 eV up, which is the classical barrier to capture without light. Any error in DD-RSH-CAM's gap passes into these energies. Stiff modes rule the phonons' mean energy, so the Huang–Rhys factor is a lower bound. This hybrid's light, as it's calculated here, wasn't checked against measurement."]}, "run_times": ["HSE06 single point, with a search for lower states, in our DFT code, 2 runs (128 to 129 atoms): 179 to 784 s each on 16 vCPUs (AMD EPYC).", "HSE06 relaxation, with a search for lower states, in our DFT code, 6 runs (128 to 129 atoms): 823 to 4,977 s each on 16 vCPUs (AMD EPYC, Intel Xeon).", "HSE06 band edges of the host in our DFT code (16 atoms): 18 s on 16 vCPUs (AMD EPYC).", "HSE06 relaxation of the host's own cell in our DFT code (16 atoms): 95 s on 8 vCPUs (AMD EPYC).", "HSE06 band edges of the host in our DFT code (16 atoms): 56 s on 8 vCPUs (AMD EPYC).", "DD-RSH-CAM single point, with a search for lower states, in our DFT code, 2 runs (128 to 129 atoms): 414 to 946 s each on 16 vCPUs (AMD EPYC).", "DD-RSH-CAM relaxation, with a search for lower states, in our DFT code, 6 runs (128 to 129 atoms): 1,158 to 5,769 s each on 16 vCPUs (AMD EPYC, Intel Xeon).", "DD-RSH-CAM band edges of the host in our DFT code (16 atoms): 22 s on 16 vCPUs (AMD EPYC).", "DD-RSH-CAM relaxation of the host's own cell in our DFT code (16 atoms): 188 s on 8 vCPUs (Intel Xeon).", "DD-RSH-CAM band edges of the host in our DFT code (16 atoms): 86 s on 8 vCPUs (AMD EPYC).", "HSE06 single point of a reference in our DFT code (2 atoms): 28 s on 8 vCPUs (AMD EPYC).", "r²SCAN+rVV10 single point, with a search for lower states, in our DFT code, 4 runs (128 to 129 atoms): 70 to 218 s each on 16 vCPUs (AMD EPYC, Intel Xeon).", "r²SCAN+rVV10 single point of a reference in our DFT code (2 atoms): 6 s on 8 vCPUs (AMD EPYC)."]}